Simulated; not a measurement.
{"formula": "MnCo6As4", "space_group": "P-6m2", "property": "plasma frequency and Fermi velocity", "method": {"name": "r²SCAN", "program": "The DFT code and BoltzTraP2 26.3.1", "known_error": "In our tests on 28 metals, its plasma frequencies missed the measured ones by 13% in the median and were mostly too high, most of all in the magnets Fe and FeSn, at 1.7 and 2.6 times the measured."}, "notes": ["BoltzTraP2 interpolated the bands from 336 irreducible k-points. The sums over the Fermi surface are at 300 K, without spin–orbit coupling. The plasma frequency is Drude's, unscreened. All electrons are taken to have one mean free path λ, which isn't calculated. Correlations that make electrons heavier are left out.", "These are the figures of the magnetic order that is given, and can change much with that order.", "The remaining notes are on the crystal's structure and ground state.", "r²SCAN puts the magnetic metals Cr, Fe and Co too low in energy beside many of their compounds, so one that has been made can seem unstable, most of all where that element is among its competing phases.", "A non-collinear magnetic order, of which none was calculated, may be lower.", "r²SCAN can give a metal moments that are too large, or that the real one lacks, and can choose the wrong order."], "caution": "The crystal's structure or ground state is in some doubt; see the notes after the results.", "values": {"plasma_frequency_eV": 2.81, "rms_fermi_velocity_1e5_m_per_s": 3.01, "resistivity_times_mean_free_path_1e-16_ohm_m2": 23.0, "lowest_plasma_frequency_eV": 2.79, "highest_plasma_frequency_eV": 2.85, "resistivity_times_mean_free_path_along_best_axis_1e-16_ohm_m2": 20.6, "resistivity_times_mean_free_path_along_worst_axis_1e-16_ohm_m2": 24.5, "spin_polarisation_of_current_percent": 80}, "structure": {"cell": {"a": 6.803, "c": 3.469}, "sites": [["Mn", "1a", 0, 0, 0], ["Co", "3j", 0.5349, 0.4651, 0], ["Co", "3k", 0.1989, 0.8011, 0.5], ["As", "1c", "1/3", "2/3", 0], ["As", "3k", 0.8168, 0.1832, 0.5]], "relaxed_in": "r²SCAN", "starting_structure": "a calculated one from the Alexandria database"}, "ground_state": {"method": "r²SCAN", "program": "dft", "energy_above_hull_meV_per_atom": 78, "magnetic_order": "ferromagnetic", "kind_of_order_is_decided_in_this_method": false}, "notes_on_the_results": {"notes": ["The plasma frequency is 2.79 eV in the ab plane and 2.85 along c, with a root mean square of 2.81.", "The resistivity times λ is 24.5 × 10⁻¹⁶ Ω m² in the ab plane and 20.6 along c, with a harmonic mean of 23.0.", "The mean plasma frequency is 2.66 eV for the majority spin and 0.89 eV for the minority spin, which add in squares. In these sums the two spins have 0.20 and 0.22 states per eV and atom, with root-mean-square velocities of 4.11 and 1.33 × 10⁵ m/s. With one relaxation time, the current's spin polarisation is 80%, in favour of the majority spin.", "The remaining notes are on the crystal's structure and ground state.", "The magnetic order is undecided, since the lowest states are too close to rank with confidence."]}, "run_times": {"this_property": ["r²SCAN single point with band energies, 5 runs (11 atoms, 896 k-points, spin-polarised): from 24 s (bands at 56 k-points) to 63 s (bands at 336 k-points) on 16 vCPUs (AMD EPYC), summing to 3.8 min.", "BoltzTraP2, band interpolation and Boltzmann transport, 3 runs (11 atoms, 12 bands): from 6 s (56 irreducible k-points) to 8 s (336 irreducible k-points) on 4 vCPUs (AMD EPYC), summing to 21 s.", "Together these used 62 vCPU-minutes."]}}